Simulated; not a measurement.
{"formula": "Rb2La2USe6", "space_group": "C2/m", "property": "electric field gradients and quadrupole couplings", "method": {"name": "r²SCAN+rVV10", "program": "dft", "known_error": "In our tests on 74 crystals, none a known magnet or with a U, 83 quadrupole couplings lay typically 10% from the measured ones, but small ones can be far off, and in four salts with nearly degenerate d orbitals Fe's Mössbauer splittings were mostly 1.6 to 3 times too large."}, "notes": ["The gradients are for atoms at rest. Vzz is the tensor's principal value of largest size. A coupling is the size of eQVzz/h, for the isotope's tabulated quadrupole moment Q (Stone, IAEA, INDC(NDS)-0833, 2021). A site's number counts its element's sites in the structure's order.", "Spin–orbit coupling is left out, which can move the gradients at and beside U. In our tests it moved some heavy elements' by next to nothing, and Bi's in Bi₂Se₃ by over half.", "The remaining notes are on the crystal's structure and ground state.", "A partly filled 5f shell has several states in r²SCAN, and a calculation can end in one that is up to 0.1 eV per atom above the lowest, with another gap and another ranking of the magnetic orders.", "The ground state's moments on uranium are the spins alone, without the orbital moments that spin–orbit coupling brings. The real moments on uranium, and their order, may be quite different, or they may vanish.", "r²SCAN puts the filled 5f levels of uranium too high and the empty ones too low, so the real gap may be much wider than r²SCAN's.", "With spin–orbit coupling a gap in r²SCAN+rVV10 is usually too narrow, so it needn't be nearer the real one than the gap without.", "r²SCAN+rVV10 can choose the wrong magnetic order, or give one to a crystal that really has none."], "caution": "Some of these results are doubtful; see the notes after them.", "structure": {"cell": {"a": 7.553, "b": 13, "c": 8.362, "beta": 107.84}, "sites": [["Rb", "4g", 0, 0.1706, 0], ["La", "4h", 0, 0.3338, 0.5], ["U", "2c", 0, 0, 0.5], ["Se", "4i", 0.2477, 0, 0.3031], ["Se", "8j", 0.2256, 0.1599, 0.6974]], "relaxed_in": "r²SCAN+rVV10", "starting_structure": "a calculated one from the Alexandria database"}, "values": {"sites": {"Rb": {"Vzz_1e21_V_per_m2": -3.54, "asymmetry": 0.14, "isotope": "87Rb", "quadrupole_coupling_size_MHz": 11.4, "highest_NQR_line_MHz": 5.73}, "La": {"Vzz_1e21_V_per_m2": 5.74, "asymmetry": 0.05, "Vzz_axis": "at 61° to its shortest bond (to Se)", "isotope": "139La", "quadrupole_coupling_size_MHz": 28.6, "highest_NQR_line_MHz": 6.13}, "U": {"Vzz_1e21_V_per_m2": null}, "Se1": {"Vzz_1e21_V_per_m2": -0.84, "asymmetry": 0.82}, "Se2": {"Vzz_1e21_V_per_m2": 1.7, "asymmetry": 0.7}}}, "ground_state": {"method": "r²SCAN+rVV10", "program": "dft", "energy_above_hull_meV_per_atom": 35, "magnetic_order": "antiferromagnetic"}, "notes_on_the_results": {"notes": ["In 10²¹ V/m², Vzz comes out as +7.11 (asymmetry 0.61) at U. That isn't given as a value, since the f shell may be partly filled, and this calculation can't be relied on for which of its orbitals are filled.", "The gradients are those of the magnetic state, whose order, uneven filling of the orbitals or slight distortion can give a site a gradient or an asymmetry that the structure's symmetry forbids. Where it makes a site's atoms differ, the largest is given. Vzz runs from −1.23 to +1.70 at Se2. An NQR line leaves out the hyperfine field of that order, which would split it.", "Where the asymmetry is near 1, Vzz's sign and axis say little.", "The remaining notes are on the crystal's structure and ground state.", "In its magnetic order, a distortion strains the crystal by up to 0.2%, which is averaged out in the structure that is given.", "The ground state's band edges weren't searched for again with spin–orbit coupling, so its gap with that may be too wide."]}, "run_times": {"this_property": ["r²SCAN+rVV10 single point with electric field gradients (22 atoms, 60 k-points, spin-polarised): 3.6 min on 16 vCPUs (Intel Xeon)."]}}